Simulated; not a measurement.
{"series": "Hyperfine couplings: single H atoms in oxygen vacancies in amorphous In–Ga–Zn oxides with In:Ga = 1:2", "what_changes": "Zn's share of the cations, and the rate of cooling where the members' names differ in it", "about": "These values are gathered from the members' own records, and the series may have further members that aren't given here. A pair of members is compared in the methods that have both. The methods disagree on it if two put it in opposite orders, each by more than any stated margin, and it's otherwise too close to tell if one is within that margin. Signs are counted likewise. A percentage is null where the mean size is within the margin. Agreement between methods doesn't show that they're right.", "quantities": [{"quantity": "the mean over a film of the standard deviation of the whole ESR pattern at charge 0 (with one electron trapped on metals), in mT", "methods_and_checks": ["Plane-wave PAW DFT in VASP 6.6.1, with the potentials In_d, Ga_d_GW, Zn, O and H, at 450 eV, in a periodic amorphous cell of about 72 metal atoms, made self-consistent at the one k-point (¼, ¼, ¼). Each run begins with a rough one in PBEsol, which in a charged cell gives a BRMIX warning, as it starts from neutral atoms. Every run is a single point at a structure that r²SCAN relaxed in our DFT code, in a cell that a learned potential had quenched. A defect's structure is a minimum from a search about one site. It needn't be the lowest there, nor its charge the stable one. The cell has one defect for about 100 O, and a uniform background cancels any charge. Its O are matched to the perfect film's by the least movement, which also names any vacant site, and a distance from the defect is from the nearest of that site and its H. r²SCAN and LAK are meta-GGAs, and HSE06 is a screened hybrid. A hyperfine coupling, as ESR or ENDOR sees it, is between the cell's one unpaired electron and a nucleus, with the atoms at rest, scalar relativity and no spin–orbit coupling. It has an isotropic (Fermi contact) part and a dipolar one, and its principal values include both. The core's polarisation is included for O, and left out for the metals. The nuclear g-factors are 5.586 for ¹H, −0.758 for ¹⁷O, 1.231 for ¹¹⁵In, 1.344 for ⁶⁹Ga and 0.350 for ⁶⁷Zn, from PySCF's table. An atom's spin is that within its own sphere, so the atoms' spins add up to less than one, and H's small sphere holds only about 37% of a neutral H atom's. The spread is the share of the atoms over which the spin lies, by the participation ratio of their spins' sizes. The pattern's standard deviation is that in field of all the ESR lines together, resolved splittings included, from the couplings of all the cell's In, Ga and H, taken as those isotopes, over all directions, at a g of 2 and in a much greater field. It isn't one line's width, and where one nucleus gives most of it, ESR may see separate lines. In, Ga and Zn count as bonded to O within 2.65, 2.35 and 2.5 Å, and to H within 2.45, 2.2 and 2.25, and H to O within 1.3. Such a form is almost never the stable one, and many sites have none. Of about 2,100, 99% lay over the mean of the two neighbouring charges in HSE06, and a neutral H atom by 1.7 to 3.2 eV. In eight small radicals in r²SCAN, each element's largest principal values were on average within 3% of those of PySCF with all electrons. In another, whose spin lies in a p orbital of O, r²SCAN's isotropic part there was 50% too large, and HSE06's 4%. At a Zn with spin in its d shell, the core's term that is left out can exceed the isotropic coupling. In six defects' cells in r²SCAN, four k-points moved the largest isotropic coupling by at most 3%, though in three the gap closed, so a larger cell, which wasn't tried, might not hold the electron so. LAK's and HSE06's values are at r²SCAN's structure, and would differ at their own. No second code has repeated a film. Against the largest principal values at ten nuclei, of interstitial Zn in ZnSe, H in CaF₂, muonium in MgO and the radicals ZnH, GaO and InO, HSE06's median miss was 5%, with eight within 30%, which passes our bars of 15% and three quarters. r²SCAN's was 5%, and LAK's 6%. But the only Ga and In among them, in GaO and InO, were 46 and 68% too small in HSE06, 30 and 44% in r²SCAN, and 10 and 12% in LAK. We found no measured coupling of a vacancy, or in a film. Sites with no such form, which can be most of them, give no value. Two sites that lead to one form count once, and a quantity is over those that have it in all its methods. The methods share their atoms, so they can agree on a difference that is only the sample's scatter."], "members": [{"member": "In:Ga:Zn = 1:2:0, cooled at 10 K/ps", "note": "Over 22 values, with a standard error of about 56.2. In 8, the form lies over another that a wider search found at its site. In 9, the form is shallow in r²SCAN, and may ionise in a larger cell. In 3, the form is a separate and much higher structure.", "r²SCAN": 279.9, "LAK": 286.2, "HSE06": 292.6}, {"member": "In:Ga:Zn = 1:2:1, cooled at 10 K/ps", "note": "Over 21 values, with a standard error of about 52.7. In 8, the form is shallow in r²SCAN, and may ionise in a larger cell. In 5, the form lies over another that a wider search found at its site. In 1, the form is a separate and much higher structure.", "r²SCAN": 307.3, "LAK": 314.1, "HSE06": 324.6}], "agreement": {"margin": 79.5, "all methods": {"on_each_member's_sign": {"agree": 2, "disagree": 0}, "on_each_pair's_order": {"agree": 0, "disagree": 0, "too_close_to_tell": 1}}, "LAK against r²SCAN": {"on_each_member's_sign": {"agree": 2, "disagree": 0}, "on_each_pair's_order": {"agree": 0, "disagree": 0, "too_close_to_tell": 1}, "mean_difference": 6.55, "mean_absolute_difference_as_percent_of_the_mean_size": 2.2, "mean_absolute_difference_in_changes_between_members_as_percent_of_their_mean_size": null}, "HSE06 against r²SCAN": {"on_each_member's_sign": {"agree": 2, "disagree": 0}, "on_each_pair's_order": {"agree": 0, "disagree": 0, "too_close_to_tell": 1}, "mean_difference": 15.0, "mean_absolute_difference_as_percent_of_the_mean_size": 5.1, "mean_absolute_difference_in_changes_between_members_as_percent_of_their_mean_size": null}}}, {"quantity": "the mean over a film of ¹H's isotropic coupling at an H that isn't a hydroxyl's at charge 0 (with one electron trapped on metals), in MHz", "methods_and_checks": ["Plane-wave PAW DFT in VASP 6.6.1, with the potentials In_d, Ga_d_GW, Zn, O and H, at 450 eV, in a periodic amorphous cell of about 72 metal atoms, made self-consistent at the one k-point (¼, ¼, ¼). Each run begins with a rough one in PBEsol, which in a charged cell gives a BRMIX warning, as it starts from neutral atoms. Every run is a single point at a structure that r²SCAN relaxed in our DFT code, in a cell that a learned potential had quenched. A defect's structure is a minimum from a search about one site. It needn't be the lowest there, nor its charge the stable one. The cell has one defect for about 100 O, and a uniform background cancels any charge. Its O are matched to the perfect film's by the least movement, which also names any vacant site, and a distance from the defect is from the nearest of that site and its H. r²SCAN and LAK are meta-GGAs, and HSE06 is a screened hybrid. A hyperfine coupling, as ESR or ENDOR sees it, is between the cell's one unpaired electron and a nucleus, with the atoms at rest, scalar relativity and no spin–orbit coupling. It has an isotropic (Fermi contact) part and a dipolar one, and its principal values include both. The core's polarisation is included for O, and left out for the metals. The nuclear g-factors are 5.586 for ¹H, −0.758 for ¹⁷O, 1.231 for ¹¹⁵In, 1.344 for ⁶⁹Ga and 0.350 for ⁶⁷Zn, from PySCF's table. An atom's spin is that within its own sphere, so the atoms' spins add up to less than one, and H's small sphere holds only about 37% of a neutral H atom's. The spread is the share of the atoms over which the spin lies, by the participation ratio of their spins' sizes. The pattern's standard deviation is that in field of all the ESR lines together, resolved splittings included, from the couplings of all the cell's In, Ga and H, taken as those isotopes, over all directions, at a g of 2 and in a much greater field. It isn't one line's width, and where one nucleus gives most of it, ESR may see separate lines. In, Ga and Zn count as bonded to O within 2.65, 2.35 and 2.5 Å, and to H within 2.45, 2.2 and 2.25, and H to O within 1.3. Such a form is almost never the stable one, and many sites have none. Of about 2,100, 99% lay over the mean of the two neighbouring charges in HSE06, and a neutral H atom by 1.7 to 3.2 eV. In eight small radicals in r²SCAN, each element's largest principal values were on average within 3% of those of PySCF with all electrons. In another, whose spin lies in a p orbital of O, r²SCAN's isotropic part there was 50% too large, and HSE06's 4%. At a Zn with spin in its d shell, the core's term that is left out can exceed the isotropic coupling. In six defects' cells in r²SCAN, four k-points moved the largest isotropic coupling by at most 3%, though in three the gap closed, so a larger cell, which wasn't tried, might not hold the electron so. LAK's and HSE06's values are at r²SCAN's structure, and would differ at their own. No second code has repeated a film. Against the largest principal values at ten nuclei, of interstitial Zn in ZnSe, H in CaF₂, muonium in MgO and the radicals ZnH, GaO and InO, HSE06's median miss was 5%, with eight within 30%, which passes our bars of 15% and three quarters. r²SCAN's was 5%, and LAK's 6%. But the only Ga and In among them, in GaO and InO, were 46 and 68% too small in HSE06, 30 and 44% in r²SCAN, and 10 and 12% in LAK. We found no measured coupling of a vacancy, or in a film. Sites with no such form, which can be most of them, give no value. Two sites that lead to one form count once, and a quantity is over those that have it in all its methods. The methods share their atoms, so they can agree on a difference that is only the sample's scatter."], "members": [{"member": "In:Ga:Zn = 1:2:0, cooled at 10 K/ps", "note": "Over 22 values, with a standard error of about 11. In 8, the form lies over another that a wider search found at its site. In 9, the form is shallow in r²SCAN, and may ionise in a larger cell. In 3, the form is a separate and much higher structure.", "r²SCAN": 52.0, "LAK": 46.0, "HSE06": 45.0}, {"member": "In:Ga:Zn = 1:2:1, cooled at 10 K/ps", "note": "Over 21 values, with a standard error of about 9. In 8, the form is shallow in r²SCAN, and may ionise in a larger cell. In 5, the form lies over another that a wider search found at its site. In 1, the form is a separate and much higher structure.", "r²SCAN": 50.0, "LAK": 43.0, "HSE06": 43.0}], "agreement": {"margin": 16.0, "all methods": {"on_each_member's_sign": {"agree": 2, "disagree": 0}, "on_each_pair's_order": {"agree": 0, "disagree": 0, "too_close_to_tell": 1}}, "LAK against r²SCAN": {"on_each_member's_sign": {"agree": 2, "disagree": 0}, "on_each_pair's_order": {"agree": 0, "disagree": 0, "too_close_to_tell": 1}, "mean_difference": -6.5, "mean_absolute_difference_as_percent_of_the_mean_size": 12.7, "mean_absolute_difference_in_changes_between_members_as_percent_of_their_mean_size": null}, "HSE06 against r²SCAN": {"on_each_member's_sign": {"agree": 2, "disagree": 0}, "on_each_pair's_order": {"agree": 0, "disagree": 0, "too_close_to_tell": 1}, "mean_difference": -7.0, "mean_absolute_difference_as_percent_of_the_mean_size": 13.7, "mean_absolute_difference_in_changes_between_members_as_percent_of_their_mean_size": null}}}, {"quantity": "the mean over a film of ¹¹⁵In's isotropic coupling at the metal with the most spin at charge 0 (with one electron trapped on metals), in MHz", "methods_and_checks": ["Plane-wave PAW DFT in VASP 6.6.1, with the potentials In_d, Ga_d_GW, Zn, O and H, at 450 eV, in a periodic amorphous cell of about 72 metal atoms, made self-consistent at the one k-point (¼, ¼, ¼). Each run begins with a rough one in PBEsol, which in a charged cell gives a BRMIX warning, as it starts from neutral atoms. Every run is a single point at a structure that r²SCAN relaxed in our DFT code, in a cell that a learned potential had quenched. A defect's structure is a minimum from a search about one site. It needn't be the lowest there, nor its charge the stable one. The cell has one defect for about 100 O, and a uniform background cancels any charge. Its O are matched to the perfect film's by the least movement, which also names any vacant site, and a distance from the defect is from the nearest of that site and its H. r²SCAN and LAK are meta-GGAs, and HSE06 is a screened hybrid. A hyperfine coupling, as ESR or ENDOR sees it, is between the cell's one unpaired electron and a nucleus, with the atoms at rest, scalar relativity and no spin–orbit coupling. It has an isotropic (Fermi contact) part and a dipolar one, and its principal values include both. The core's polarisation is included for O, and left out for the metals. The nuclear g-factors are 5.586 for ¹H, −0.758 for ¹⁷O, 1.231 for ¹¹⁵In, 1.344 for ⁶⁹Ga and 0.350 for ⁶⁷Zn, from PySCF's table. An atom's spin is that within its own sphere, so the atoms' spins add up to less than one, and H's small sphere holds only about 37% of a neutral H atom's. The spread is the share of the atoms over which the spin lies, by the participation ratio of their spins' sizes. The pattern's standard deviation is that in field of all the ESR lines together, resolved splittings included, from the couplings of all the cell's In, Ga and H, taken as those isotopes, over all directions, at a g of 2 and in a much greater field. It isn't one line's width, and where one nucleus gives most of it, ESR may see separate lines. In, Ga and Zn count as bonded to O within 2.65, 2.35 and 2.5 Å, and to H within 2.45, 2.2 and 2.25, and H to O within 1.3. Such a form is almost never the stable one, and many sites have none. Of about 2,100, 99% lay over the mean of the two neighbouring charges in HSE06, and a neutral H atom by 1.7 to 3.2 eV. In eight small radicals in r²SCAN, each element's largest principal values were on average within 3% of those of PySCF with all electrons. In another, whose spin lies in a p orbital of O, r²SCAN's isotropic part there was 50% too large, and HSE06's 4%. At a Zn with spin in its d shell, the core's term that is left out can exceed the isotropic coupling. In six defects' cells in r²SCAN, four k-points moved the largest isotropic coupling by at most 3%, though in three the gap closed, so a larger cell, which wasn't tried, might not hold the electron so. LAK's and HSE06's values are at r²SCAN's structure, and would differ at their own. No second code has repeated a film. Against the largest principal values at ten nuclei, of interstitial Zn in ZnSe, H in CaF₂, muonium in MgO and the radicals ZnH, GaO and InO, HSE06's median miss was 5%, with eight within 30%, which passes our bars of 15% and three quarters. r²SCAN's was 5%, and LAK's 6%. But the only Ga and In among them, in GaO and InO, were 46 and 68% too small in HSE06, 30 and 44% in r²SCAN, and 10 and 12% in LAK. We found no measured coupling of a vacancy, or in a film. Sites with no such form, which can be most of them, give no value. Two sites that lead to one form count once, and a quantity is over those that have it in all its methods. The methods share their atoms, so they can agree on a difference that is only the sample's scatter."], "members": [{"member": "In:Ga:Zn = 1:2:0, cooled at 10 K/ps", "note": "Over 8 values, with a standard error of about 861. In 2, the form lies over another that a wider search found at its site. In 4, the form is shallow in r²SCAN, and may ionise in a larger cell.", "r²SCAN": 5376.0, "LAK": 5537.0, "HSE06": 5668.0}, {"member": "In:Ga:Zn = 1:2:1, cooled at 10 K/ps", "note": "Over 10 values, with a standard error of about 732. In 3, the form is shallow in r²SCAN, and may ionise in a larger cell. In 2, the form lies over another that a wider search found at its site.", "r²SCAN": 4690.0, "LAK": 4839.0, "HSE06": 4971.0}], "agreement": {"margin": 1217.0, "all methods": {"on_each_member's_sign": {"agree": 2, "disagree": 0}, "on_each_pair's_order": {"agree": 0, "disagree": 0, "too_close_to_tell": 1}}, "LAK against r²SCAN": {"on_each_member's_sign": {"agree": 2, "disagree": 0}, "on_each_pair's_order": {"agree": 0, "disagree": 0, "too_close_to_tell": 1}, "mean_difference": 155.0, "mean_absolute_difference_as_percent_of_the_mean_size": 3.1, "mean_absolute_difference_in_changes_between_members_as_percent_of_their_mean_size": null}, "HSE06 against r²SCAN": {"on_each_member's_sign": {"agree": 2, "disagree": 0}, "on_each_pair's_order": {"agree": 0, "disagree": 0, "too_close_to_tell": 1}, "mean_difference": 286.0, "mean_absolute_difference_as_percent_of_the_mean_size": 5.7, "mean_absolute_difference_in_changes_between_members_as_percent_of_their_mean_size": null}}}, {"quantity": "the mean over a film of ⁶⁹Ga's isotropic coupling at the metal with the most spin at charge 0 (with one electron trapped on metals), in MHz", "methods_and_checks": ["Plane-wave PAW DFT in VASP 6.6.1, with the potentials In_d, Ga_d_GW, Zn, O and H, at 450 eV, in a periodic amorphous cell of about 72 metal atoms, made self-consistent at the one k-point (¼, ¼, ¼). Each run begins with a rough one in PBEsol, which in a charged cell gives a BRMIX warning, as it starts from neutral atoms. Every run is a single point at a structure that r²SCAN relaxed in our DFT code, in a cell that a learned potential had quenched. A defect's structure is a minimum from a search about one site. It needn't be the lowest there, nor its charge the stable one. The cell has one defect for about 100 O, and a uniform background cancels any charge. Its O are matched to the perfect film's by the least movement, which also names any vacant site, and a distance from the defect is from the nearest of that site and its H. r²SCAN and LAK are meta-GGAs, and HSE06 is a screened hybrid. A hyperfine coupling, as ESR or ENDOR sees it, is between the cell's one unpaired electron and a nucleus, with the atoms at rest, scalar relativity and no spin–orbit coupling. It has an isotropic (Fermi contact) part and a dipolar one, and its principal values include both. The core's polarisation is included for O, and left out for the metals. The nuclear g-factors are 5.586 for ¹H, −0.758 for ¹⁷O, 1.231 for ¹¹⁵In, 1.344 for ⁶⁹Ga and 0.350 for ⁶⁷Zn, from PySCF's table. An atom's spin is that within its own sphere, so the atoms' spins add up to less than one, and H's small sphere holds only about 37% of a neutral H atom's. The spread is the share of the atoms over which the spin lies, by the participation ratio of their spins' sizes. The pattern's standard deviation is that in field of all the ESR lines together, resolved splittings included, from the couplings of all the cell's In, Ga and H, taken as those isotopes, over all directions, at a g of 2 and in a much greater field. It isn't one line's width, and where one nucleus gives most of it, ESR may see separate lines. In, Ga and Zn count as bonded to O within 2.65, 2.35 and 2.5 Å, and to H within 2.45, 2.2 and 2.25, and H to O within 1.3. Such a form is almost never the stable one, and many sites have none. Of about 2,100, 99% lay over the mean of the two neighbouring charges in HSE06, and a neutral H atom by 1.7 to 3.2 eV. In eight small radicals in r²SCAN, each element's largest principal values were on average within 3% of those of PySCF with all electrons. In another, whose spin lies in a p orbital of O, r²SCAN's isotropic part there was 50% too large, and HSE06's 4%. At a Zn with spin in its d shell, the core's term that is left out can exceed the isotropic coupling. In six defects' cells in r²SCAN, four k-points moved the largest isotropic coupling by at most 3%, though in three the gap closed, so a larger cell, which wasn't tried, might not hold the electron so. LAK's and HSE06's values are at r²SCAN's structure, and would differ at their own. No second code has repeated a film. Against the largest principal values at ten nuclei, of interstitial Zn in ZnSe, H in CaF₂, muonium in MgO and the radicals ZnH, GaO and InO, HSE06's median miss was 5%, with eight within 30%, which passes our bars of 15% and three quarters. r²SCAN's was 5%, and LAK's 6%. But the only Ga and In among them, in GaO and InO, were 46 and 68% too small in HSE06, 30 and 44% in r²SCAN, and 10 and 12% in LAK. We found no measured coupling of a vacancy, or in a film. Sites with no such form, which can be most of them, give no value. Two sites that lead to one form count once, and a quantity is over those that have it in all its methods. The methods share their atoms, so they can agree on a difference that is only the sample's scatter."], "members": [{"member": "In:Ga:Zn = 1:2:0, cooled at 10 K/ps", "note": "Over 14 values, with a standard error of about 218. In 5, the form is shallow in r²SCAN, and may ionise in a larger cell. In 3, the form is a separate and much higher structure. In 6, the form lies over another that a wider search found at its site.", "r²SCAN": 2445.0, "LAK": 2565.0, "HSE06": 2486.0}, {"member": "In:Ga:Zn = 1:2:1, cooled at 10 K/ps", "note": "Over 11 values, with a standard error of about 314. In 5, the form is shallow in r²SCAN, and may ionise in a larger cell. In 3, the form lies over another that a wider search found at its site. In 1, the form is a separate and much higher structure.", "r²SCAN": 2265.0, "LAK": 2386.0, "HSE06": 2340.0}], "agreement": {"margin": 444.0, "all methods": {"on_each_member's_sign": {"agree": 2, "disagree": 0}, "on_each_pair's_order": {"agree": 0, "disagree": 0, "too_close_to_tell": 1}}, "LAK against r²SCAN": {"on_each_member's_sign": {"agree": 2, "disagree": 0}, "on_each_pair's_order": {"agree": 0, "disagree": 0, "too_close_to_tell": 1}, "mean_difference": 120.0, "mean_absolute_difference_as_percent_of_the_mean_size": 5.1, "mean_absolute_difference_in_changes_between_members_as_percent_of_their_mean_size": null}, "HSE06 against r²SCAN": {"on_each_member's_sign": {"agree": 2, "disagree": 0}, "on_each_pair's_order": {"agree": 0, "disagree": 0, "too_close_to_tell": 1}, "mean_difference": 58.0, "mean_absolute_difference_as_percent_of_the_mean_size": 2.5, "mean_absolute_difference_in_changes_between_members_as_percent_of_their_mean_size": null}}}]}